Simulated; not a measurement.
{"material": "amorphous Ba₀.₆Ta₀.₄O₁.₆ on monolayer MoSe₂", "family": "amorphous insulators on monolayer channels", "design": {"channel": "MoSe2", "host": "Ba", "guest": "Ta", "share": 0.4, "nitrogen": 0}, "what": "one periodic stack of amorphous Ba₀.₆Ta₀.₄O₁.₆ and monolayer MoSe₂, with two interfaces", "formula": "Ba27Mo12Ta18H8O76Se24", "method": "A stack is periodic, with one perfect trigonal prismatic sheet of 12 formula units between the two faces of a film of the insulator. The film was melted and quenched alone by the learned potential PET-MAD, with every mass set to 25 u, and four hydrogens on each face, which extra anions balance (two H₂O in an oxide). Restraints kept it within 21 Å, the anions apart, and each hydrogen on an anion near its face. That potential, with D3's dispersion, laid the sheet on the film and set the stack's height. Then r²SCAN+rVV10 relaxed its atoms for up to about eight steps at Γ, and r²SCAN at one other k-point lined up the sheet and the film's middle by the potentials at their atoms. The insulator's edges are medians over 6 cells of the glass alone, which PET-MAD quenched and r²SCAN relaxed. They are from PBE0 with 1/ε∞ of exact exchange, in one snapshot of PET-MAD's zero-point and 300 K vibrations. The sheet is cut from the 2H crystal, as r²SCAN+rVV10 relaxes that. Its edges are the free sheet's in HSE06, each moved as spin–orbit coupling moves r²SCAN's. The code is our DFT code, but for the crystal, the spin–orbit shifts and the glass's ε∞, which are VASP's.", "check_against_measurements": {"summary": "This method failed its check, against 20 barriers for holes by photoemission on MoS₂ and WS₂ of one or more layers. A change of insulator was 1.31 eV off (root mean square), where 0.5 was allowed and predicting no change gives 1.28. The values were 1.0 eV off, and the worst, one each of TiO₂ and ZnO, 2.5 eV. Three changes of channel on silica were 0.95 eV off, against 0.57. Six conduction edges by internal photoemission were from 0.4 eV too low to 1.4 eV too high. These figures are from before hydrogen was tethered to the anions in the melt. The channel's gap, which the barrier for electrons subtracts, is unchecked, as are the density, the permittivity and the bonds.", "properties": {}}, "caveats": ["The barriers rest on the dipoles of the film's faces, which the potential and the assumed amount of hydrogen set, and the standard errors leave that out. The potential feels no long-range field, and nothing keeps a film unpolarised. So a stack's barriers are for the film's middle, between faces whose own can differ by 2 eV. An insulator that is grown on a sheet may meet it quite differently, and its screening of the sheet's gap isn't included.", "A stack has a gap if r²SCAN gives it over 0.3 eV at its one k-point. The others are averaged in, and the mean is unsound if they are the majority.", "By our own rule, a cell is partly crystallised if its cations' strongest Bragg peak is over half a perfect crystal's. Glassy ones have 0.15 to 0.4 of it, and some lie between.", "The hybrid's gaps of these glasses can miss those of real films by about 2 eV either way. Silica's is 9.9 eV against a measured 8.9 (Afanas'ev and Stesmans, 2000).", "The quick quench leaves defects in some films, such as molecules of water, or silicon with under four anions."], "this_stack": {"electron_barrier_ev": 3.794, "hole_barrier_ev": 0.316, "r2scan_gap_at_one_k_point_ev": 0.563}, "mean_of_all_stacks": {"electron_barrier_ev": 3.203, "hole_barrier_ev": 0.907, "percent_with_a_gap": 100.0}, "partly_crystallised": false, "strongest_bragg_peak_of_the_cations": 0.212, "closest_pair_across_without_hydrogen": {"atoms": "Se–O", "angstrom": 2.97}, "hydrogens_on_no_anion": 0, "oxygens_with_two_or_more_hydrogens": 0, "quench_ps": 15.6, "structure_from_learned_potential": {"lattice_angstrom": [[11.46, 0.0, 0.0], [-5.73, 9.924, 0.0], [0.0, 0.0, 26.852]], "sites_fractional": [["Mo", 0.1353, 0.6784, 0.0593], ["Se", 0.803, 0.3448, 0.9967], ["Se", 0.8041, 0.3479, 0.119], ["Mo", 0.3026, 0.0129, 0.0598], ["Se", 0.971, 0.6796, 0.9962], ["Se", 0.9686, 0.6801, 0.1199], ["Mo", 0.1372, 0.1803, 0.0589], ["Se", 0.8031, 0.847, 0.9966], ["Se", 0.8036, 0.8451, 0.1197], ["Mo", 0.3024, 0.5129, 0.0588], ["Se", 0.9701, 0.1792, 0.997], ["Se", 0.9707, 0.1805, 0.1203], ["Mo", 0.4689, 0.8452, 0.0592], ["Se", 0.1366, 0.5133, 0.9969], ["Se", 0.1355, 0.5121, 0.1206], ["Mo", 0.4689, 0.3467, 0.059], ["Se", 0.1382, 0.0141, 0.9973], ["Se", 0.1345, 0.0118, 0.1204], ["Mo", 0.6364, 0.6799, 0.058], ["Se", 0.3034, 0.347, 0.9971], ["Se", 0.303, 0.3468, 0.1205], ["Mo", 0.8038, 0.0127, 0.0589], ["Se", 0.4688, 0.6802, 0.997], ["Se", 0.4703, 0.6787, 0.1201], ["Mo", 0.6366, 0.1797, 0.0586], ["Se", 0.3021, 0.8464, 0.9986], ["Se", 0.3021, 0.8453, 0.1211], ["Mo", 0.804, 0.5139, 0.0578], ["Se", 0.4695, 0.1797, 0.9985], ["Se", 0.4703, 0.1805, 0.1206], ["Mo", 0.9699, 0.8458, 0.058], ["Se", 0.6357, 0.5123, 0.9965], ["Se", 0.637, 0.5137, 0.1191], ["Mo", 0.9709, 0.3466, 0.0585], ["Se", 0.6365, 0.0117, 0.9981], ["Se", 0.6359, 0.0135, 0.1197], ["O", 0.414, 0.9717, 0.5145], ["O", 0.7032, 0.5468, 0.7528], ["Ta", 0.6977, 0.1675, 0.8533], ["Ta", 0.6383, 0.069, 0.3582], ["O", 0.6493, 0.9589, 0.8471], ["O", 0.1438, 0.6175, 0.5617], ["O", 0.0228, 0.3947, 0.6343], ["O", 0.5376, 0.1697, 0.5921], ["Ta", 0.9354, 0.0566, 0.5798], ["O", 0.2708, 0.0245, 0.6487], ["O", 0.9876, 0.4398, 0.4891], ["O", 0.8378, 0.8022, 0.8053], ["Ba", 0.4534, 0.7714, 0.6947], ["O", 0.6822, 0.373, 0.496], ["O", 0.3264, 0.0956, 0.767], ["Ta", 0.834, 0.4829, 0.7314], ["Ba", 0.7568, 0.6105, 0.2437], ["O", 0.5828, 0.351, 0.2384], ["Ta", 0.1285, 0.4733, 0.6938], ["O", 0.5343, 0.6431, 0.4014], ["O", 0.5219, 0.0276, 0.6882], ["Ba", 0.3116, 0.7062, 0.3645], ["Ba", 0.9685, 0.0761, 0.2858], ["Ba", 0.1798, 0.1518, 0.701], ["O", 0.1244, 0.2917, 0.4358], ["O", 0.3089, 0.2818, 0.618], ["Ta", 0.8605, 0.5067, 0.4944], ["Ba", 0.7608, 0.2529, 0.243], ["O", 0.5629, 0.0655, 0.2881], ["O", 0.0514, 0.5685, 0.3292], ["Ba", 0.6596, 0.7482, 0.568], ["O", 0.5022, 0.33, 0.8212], ["Ta", 0.2466, 0.2834, 0.3873], ["O", 0.291, 0.5243, 0.655], ["Ba", 0.9226, 0.0454, 0.4339], ["O", 0.8662, 0.4284, 0.5679], ["O", 0.4084, 0.7933, 0.7863], ["Ba", 0.3576, 0.1003, 0.2992], ["Ba", 0.5996, 0.4019, 0.3987], ["O", 0.2715, 0.6166, 0.8634], ["Ba", 0.3393, 0.4369, 0.2691], ["O", 0.5964, 0.1379, 0.9092], ["O", 0.4711, 0.4792, 0.5477], ["O", 0.9312, 0.8796, 0.5941], ["O", 0.8717, 0.5401, 0.4267], ["Ta", 0.648, 0.7313, 0.3478], ["O", 0.175, 0.6489, 0.7079], ["O", 0.0162, 0.8657, 0.7171], ["Ba", 0.3381, 0.4348, 0.8239], ["O", 0.152, 0.8603, 0.5388], ["O", 0.7219, 0.6157, 0.3392], ["O", 0.8095, 0.1916, 0.3315], ["O", 0.5709, 0.6843, 0.2822], ["O", 0.263, 0.7271, 0.4639], ["O", 0.8767, 0.1975, 0.8596], ["Ba", 0.9219, 0.0075, 0.8615], ["O", 0.9454, 0.2223, 0.5482], ["Ba", 0.9798, 0.3765, 0.3933], ["O", 0.7702, 0.3537, 0.8415], ["Ba", 0.6771, 0.1206, 0.5172], ["Ba", 0.7341, 0.5668, 0.8475], ["Ta", 0.4837, 0.7941, 0.8465], ["Ta", 0.3509, 0.4493, 0.6009], ["O", 0.4658, 0.3462, 0.7166], ["O", 0.4294, 0.7264, 0.5384], ["O", 0.8703, 0.6634, 0.5259], ["Ta", 0.0786, 0.5346, 0.264], ["O", 0.4558, 0.5781, 0.7476], ["Ta", 0.5047, 0.2332, 0.7665], ["O", 0.2086, 0.4217, 0.5573], ["O", 0.772, 0.0304, 0.2225], ["Ba", 0.984, 0.7623, 0.3621], ["O", 0.5374, 0.6663, 0.8551], ["O", 0.852, 0.5582, 0.67], ["O", 0.7178, 0.0884, 0.4235], ["Ba", 0.3353, 0.1826, 0.5335], ["Ba", 0.3449, 0.5285, 0.4726], ["O", 0.7508, 0.9971, 0.5956], ["Ba", 0.0197, 0.43, 0.8247], ["O", 0.9413, 0.3947, 0.7268], ["O", 0.6754, 0.3062, 0.7259], ["Ba", 0.297, 0.9911, 0.431], ["O", 0.9422, 0.5386, 0.2276], ["Ta", 0.9946, 0.869, 0.5196], ["O", 0.0033, 0.135, 0.6399], ["O", 0.8932, 0.026, 0.7438], ["O", 0.2464, 0.8781, 0.3527], ["Ba", 0.5163, 0.8556, 0.2444], ["O", 0.3606, 0.286, 0.4415], ["O", 0.1878, 0.2074, 0.8761], ["Ta", 0.3049, 0.785, 0.5299], ["Ba", 0.3492, 0.0943, 0.879], ["O", 0.2304, 0.4272, 0.3544], ["O", 0.4135, 0.8674, 0.8983], ["Ba", 0.1771, 0.8204, 0.7789], ["O", 0.3549, 0.8475, 0.6104], ["O", 0.6966, 0.7484, 0.7008], ["O", 0.111, 0.889, 0.8664], ["O", 0.2144, 0.1788, 0.2412], ["O", 0.1633, 0.3852, 0.7454], ["O", 0.0277, 0.8837, 0.4513], ["O", 0.043, 0.3597, 0.2596], ["O", 0.5326, 0.5492, 0.6416], ["O", 0.2642, 0.6475, 0.2532], ["O", 0.9686, 0.8453, 0.2664], ["O", 0.5306, 0.1416, 0.3806], ["O", 0.3938, 0.3229, 0.3398], ["Ba", 0.0697, 0.7629, 0.6309], ["O", 0.5718, 0.8769, 0.3468], ["Ba", 0.8005, 0.1517, 0.6822], ["O", 0.561, 0.1214, 0.8017], ["Ta", 0.03, 0.4204, 0.5611], ["O", 0.9426, 0.5923, 0.7845], ["Ta", 0.8564, 0.8512, 0.7395], ["Ba", 0.6596, 0.4217, 0.6011], ["O", 0.0847, 0.0691, 0.533], ["O", 0.1322, 0.1085, 0.3648], ["O", 0.8392, 0.9081, 0.5119], ["O", 0.8187, 0.8845, 0.3566], ["Ta", 0.564, 0.5415, 0.7117], ["Ta", 0.4249, 0.0235, 0.633], ["H", 0.8049, 0.0225, 0.1906], ["H", 0.0406, 0.8623, 0.2438], ["H", 0.1984, 0.1608, 0.2062], ["H", 0.5243, 0.3093, 0.2104], ["H", 0.2633, 0.6223, 0.899], ["H", 0.1789, 0.2343, 0.9093], ["H", 0.4878, 0.9537, 0.9101], ["H", 0.0895, 0.8311, 0.895]]}, "structure_after_r2scan": {"lattice_angstrom": [[11.46, 0.0, 0.0], [-5.73, 9.924, 0.0], [0.0, 0.0, 26.852]], "sites_fractional": [["Mo", 0.1153, 0.7016, 0.0587], ["Se", 0.7821, 0.3684, 0.996], ["Se", 0.7834, 0.37, 0.1201], ["Mo", 0.2819, 0.0354, 0.0586], ["Se", 0.9492, 0.7006, 0.9958], ["Se", 0.9491, 0.7029, 0.1201], ["Mo", 0.1157, 0.2026, 0.0583], ["Se", 0.7823, 0.8695, 0.9953], ["Se", 0.7824, 0.8663, 0.1187], ["Mo", 0.2821, 0.536, 0.0582], ["Se", 0.9491, 0.2023, 0.9961], ["Se", 0.9494, 0.2028, 0.1202], ["Mo", 0.4488, 0.8692, 0.0586], ["Se", 0.1158, 0.536, 0.9961], ["Se", 0.1155, 0.535, 0.1206], ["Mo", 0.4486, 0.3689, 0.0588], ["Se", 0.1165, 0.0364, 0.9959], ["Se", 0.1139, 0.0342, 0.1196], ["Mo", 0.6151, 0.7019, 0.057], ["Se", 0.2829, 0.3698, 0.9967], ["Se", 0.2817, 0.3692, 0.1206], ["Mo", 0.7829, 0.0355, 0.0583], ["Se", 0.448, 0.7035, 0.9958], ["Se", 0.4496, 0.7016, 0.1198], ["Mo", 0.6167, 0.2029, 0.0585], ["Se", 0.2816, 0.8684, 0.9969], ["Se", 0.2818, 0.8688, 0.1209], ["Mo", 0.7824, 0.5352, 0.0583], ["Se", 0.4503, 0.2031, 0.9976], ["Se", 0.449, 0.2021, 0.1207], ["Mo", 0.9491, 0.8681, 0.0571], ["Se", 0.6151, 0.5341, 0.996], ["Se", 0.6151, 0.5365, 0.1199], ["Mo", 0.9493, 0.3695, 0.058], ["Se", 0.6162, 0.0359, 0.9971], ["Se", 0.6165, 0.036, 0.1204], ["O", 0.4253, 0.9479, 0.5132], ["O", 0.6988, 0.532, 0.7582], ["Ta", 0.7054, 0.1852, 0.85], ["Ta", 0.6422, 0.0575, 0.3582], ["O", 0.6631, 0.9884, 0.847], ["O", 0.1447, 0.599, 0.563], ["O", 0.024, 0.3798, 0.6374], ["O", 0.523, 0.1519, 0.5923], ["Ta", 0.9406, 0.038, 0.5802], ["O", 0.2828, 0.9963, 0.6698], ["O", 0.9823, 0.4157, 0.492], ["O", 0.8443, 0.804, 0.806], ["Ba", 0.4583, 0.754, 0.6874], ["O", 0.6785, 0.3537, 0.4984], ["O", 0.3348, 0.1212, 0.7741], ["Ta", 0.8347, 0.4702, 0.7386], ["Ba", 0.7657, 0.605, 0.2436], ["O", 0.6028, 0.3531, 0.2237], ["Ta", 0.1318, 0.4615, 0.6969], ["O", 0.5344, 0.6287, 0.399], ["O", 0.5472, 0.0075, 0.6818], ["Ba", 0.3132, 0.6836, 0.366], ["Ba", 0.9752, 0.0689, 0.287], ["Ba", 0.193, 0.1538, 0.7022], ["O", 0.1313, 0.281, 0.4337], ["O", 0.3209, 0.265, 0.618], ["Ta", 0.8576, 0.4863, 0.4976], ["Ba", 0.7633, 0.239, 0.2417], ["O", 0.5635, 0.0566, 0.2878], ["O", 0.0496, 0.5497, 0.3275], ["Ba", 0.6688, 0.7267, 0.5658], ["O", 0.5122, 0.3501, 0.8273], ["Ta", 0.2525, 0.2727, 0.3848], ["O", 0.2892, 0.4941, 0.659], ["Ba", 0.9318, 0.0321, 0.4343], ["O", 0.8671, 0.4127, 0.5711], ["O", 0.4346, 0.8087, 0.7819], ["Ba", 0.3494, 0.076, 0.3038], ["Ba", 0.6052, 0.3894, 0.3988], ["O", 0.2907, 0.6534, 0.8621], ["Ba", 0.3425, 0.4253, 0.2669], ["O", 0.6218, 0.1887, 0.907], ["O", 0.475, 0.4602, 0.5484], ["O", 0.9396, 0.862, 0.594], ["O", 0.8723, 0.5222, 0.4296], ["Ta", 0.6516, 0.7189, 0.3465], ["O", 0.1869, 0.6401, 0.708], ["O", 0.0252, 0.8687, 0.7177], ["Ba", 0.3527, 0.4539, 0.8268], ["O", 0.1617, 0.8451, 0.5383], ["O", 0.725, 0.6026, 0.3379], ["O", 0.8118, 0.1815, 0.33], ["O", 0.5761, 0.6741, 0.2805], ["O", 0.268, 0.702, 0.4653], ["O", 0.8867, 0.2281, 0.8626], ["Ba", 0.9321, 0.0329, 0.8514], ["O", 0.9504, 0.2055, 0.5507], ["Ba", 0.9779, 0.3613, 0.3949], ["O", 0.773, 0.3608, 0.818], ["Ba", 0.6824, 0.1049, 0.5182], ["Ba", 0.748, 0.5786, 0.849], ["Ta", 0.4962, 0.8165, 0.8446], ["Ta", 0.3572, 0.4328, 0.6024], ["O", 0.4654, 0.3482, 0.7177], ["O", 0.4278, 0.6995, 0.5446], ["O", 0.8759, 0.6497, 0.5266], ["Ta", 0.0807, 0.5205, 0.2622], ["O", 0.4676, 0.5825, 0.7492], ["Ta", 0.5158, 0.2547, 0.771], ["O", 0.2111, 0.4041, 0.5606], ["O", 0.7702, 0.015, 0.2228], ["Ba", 0.9856, 0.7455, 0.3635], ["O", 0.5542, 0.695, 0.8564], ["O", 0.8528, 0.5484, 0.6773], ["O", 0.7261, 0.0788, 0.4223], ["Ba", 0.3505, 0.1807, 0.5306], ["Ba", 0.3466, 0.5073, 0.4751], ["O", 0.7557, 0.9757, 0.5949], ["Ba", 0.0397, 0.4516, 0.8241], ["O", 0.9452, 0.3871, 0.7301], ["O", 0.6672, 0.2966, 0.7232], ["Ba", 0.3015, 0.9675, 0.4342], ["O", 0.9498, 0.5321, 0.2244], ["Ta", 0.0053, 0.8553, 0.5202], ["O", 0.006, 0.1127, 0.6412], ["O", 0.903, 0.0281, 0.748], ["O", 0.248, 0.8573, 0.3547], ["Ba", 0.5148, 0.8441, 0.2468], ["O", 0.3682, 0.2818, 0.4393], ["O", 0.1913, 0.2234, 0.8769], ["Ta", 0.3093, 0.7639, 0.5314], ["Ba", 0.3535, 0.1083, 0.8768], ["O", 0.2292, 0.4095, 0.3498], ["O", 0.4277, 0.8977, 0.8968], ["Ba", 0.2041, 0.8414, 0.7698], ["O", 0.349, 0.8352, 0.61], ["O", 0.7092, 0.7442, 0.7013], ["O", 0.1255, 0.9043, 0.8578], ["O", 0.2286, 0.1695, 0.2391], ["O", 0.1684, 0.3839, 0.7521], ["O", 0.0358, 0.8694, 0.4514], ["O", 0.0433, 0.3453, 0.2547], ["O", 0.5377, 0.5439, 0.6427], ["O", 0.2664, 0.6314, 0.2516], ["O", 0.9791, 0.8409, 0.265], ["O", 0.5317, 0.1256, 0.3816], ["O", 0.3991, 0.3101, 0.3372], ["Ba", 0.0706, 0.7438, 0.6326], ["O", 0.5743, 0.8653, 0.3461], ["Ba", 0.811, 0.1436, 0.681], ["O", 0.5495, 0.1229, 0.805], ["Ta", 0.0314, 0.4024, 0.5636], ["O", 0.957, 0.603, 0.7843], ["Ta", 0.8668, 0.8531, 0.7403], ["Ba", 0.662, 0.3991, 0.611], ["O", 0.0946, 0.0544, 0.5341], ["O", 0.1399, 0.0959, 0.3635], ["O", 0.8489, 0.8959, 0.5116], ["O", 0.8223, 0.8717, 0.356], ["Ta", 0.574, 0.5429, 0.7135], ["Ta", 0.4279, 0.0079, 0.6365], ["H", 0.8035, 0.9907, 0.194], ["H", 0.052, 0.8545, 0.2433], ["H", 0.1971, 0.1312, 0.2065], ["H", 0.5079, 0.2888, 0.2198], ["H", 0.2766, 0.6745, 0.8956], ["H", 0.1748, 0.2509, 0.9088], ["H", 0.5038, 0.9828, 0.908], ["H", 0.0889, 0.8255, 0.8788]]}, "definitions": "The barrier for holes is the channel's valence edge less the insulator's, and that for electrons is the insulator's conduction edge less the channel's. By our own rule, the glass's valence edge passes over one filled level for every 20 anions, which in oxides usually puts it 0.2 to 0.7 eV under the highest, and with nitrogen can put it further. Its conduction edge passes over up to as many empty levels that are spread over fewer than ten atoms.", "run_times": ["r²SCAN and HSE06 on the channel in our DFT code, 2 runs (3 to 12 atoms): 10 to 58 s each on 16 vCPUs (AMD EPYC).", "melt, quench and vibrations of the glass with PET-MAD, 6 runs (91 atoms): 1,327 to 1,896 s each on 4 vCPUs (AMD EPYC).", "r²SCAN relaxation of the glass in our DFT code, 6 runs (91 atoms): 195 to 1,430 s each on 16 vCPUs (AMD EPYC, Intel Xeon).", "levels of the glass in our DFT code, once with HSE06 and twice with dielectric-dependent PBE0, 6 runs (91 atoms): 225 to 419 s each on 16 vCPUs (AMD EPYC).", "melt and quench of the film with PET-MAD, 16 runs (129 atoms): 1,557 to 2,532 s each on 4 vCPUs (AMD EPYC).", "relaxation of the sheet on the film with PET-MAD and D3, 16 runs (165 atoms): 388 to 920 s each on 4 vCPUs (AMD EPYC).", "r²SCAN+rVV10 relaxation of the stack in our DFT code, 16 runs (165 atoms): 110 to 252 s each on 16 vCPUs (AMD EPYC, Intel Xeon)."]}